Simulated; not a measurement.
{"formula": "NaMn(SCN)3·3H2O", "space_group": "P-3", "property": "magnetic ordering temperature, exchange couplings and magnons", "method": {"name": "r²SCAN+rVV10 fit to collinear orders' energies, with a classical Monte Carlo", "program": "The DFT code and UppASD 6.0.2", "known_error": "On insulators in our tests, it came within a quarter of the measured ordering temperature for 8 of 17, and was mostly too high."}, "notes": ["The couplings are from the energies of collinear orders, with the relaxed crystal held. 10 runs were made, in cells of up to 80 atoms. The k-meshes have 12 to 24 points.", "The Curie–Weiss temperature is much rougher than an ordering temperature, and can have the wrong sign where couplings compete.", "A coupling's neighbours are the number of such pairs that an atom of its first site has, on average.", "With the same couplings, quantum spins S would have mean-field and Curie–Weiss temperatures (S + 1)/S times as large as these classical ones.", "For Cr, Mn, Fe and Ni, r²SCAN's couplings are about 1.2 to 2.2 times too strong (judging by Alaei et al., arXiv:2504.15764). Classical spins order too low, which partly hides that in the temperature.", "The remaining notes are on the crystal's structure and ground state.", "Without a U, the gap in r²SCAN+rVV10 of a compound with moments on an open d shell can be several times too narrow.", "r²SCAN+rVV10 can choose the wrong magnetic order, or give one to a crystal that really has none."], "caution": "Some of these results are doubtful; see the notes after them.", "structure": {"cell": {"a": 9.952, "c": 6.155}, "sites": [["Na", "1a", 0, 0, 0], ["Na", "1b", 0, 0, 0.5], ["Mn", "2d", "1/3", "2/3", 0.0311], ["C", "6g", 0.0248, 0.4166, 0.782], ["O", "6g", 0.0214, 0.8306, 0.7582], ["N", "6g", 0.147, 0.4835, 0.8665], ["H", "6g", 0.0718, 0.2706, 0.2579], ["H", "6g", 0.1064, 0.8099, 0.7719], ["S", "6g", 0.1432, 0.678, 0.3369]], "relaxed_in": "r²SCAN+rVV10", "starting_structure": "a measured one from the Crystallography Open Database"}, "values": {"neel_temperature_K": 39, "mean_field_temperature_K": 108, "curie_weiss_temperature_K": -108, "model_keeps_the_order": true, "magnon_bandwidth_meV": 11, "fastest_magnon_speed_km_per_s": 6.9, "mean_spins_with_what_they_induce_μB": {"Mn": 5.0}, "chief_couplings": [{"pair": "Mn–Mn", "distance_Å": 5.76, "neighbours": 3, "spins": "opposed", "J_meV": -9.3}]}, "ground_state": {"method": "r²SCAN+rVV10", "program": "dft", "energy_above_hull_meV_per_atom": 151, "magnetic_order": "antiferromagnetic"}, "notes_on_the_results": {"notes": ["They are fitted to E = −Σ J e·e over pairs of unit vectors, so a positive J favours parallel spins. There are 3 couplings, out to 8.1 Å, which take in those of longer bonds. Of the couplings, 2 are too small to tell from none, and taken as none. The fit misses the energies by 0.13 meV per spin, where those energies span 28 meV per spin.", "All of one atom's couplings add up to: Mn +27.9 meV. In such a sum each counts as positive where it favours this order. In the model, parallel spins lie 28 meV per spin above this order, with the structure held.", "In the model this order is stable against every small turn, so no spiral, canting or other order lies lower.", "In one direction its order has next to no stiffness, since its layers or chains are hardly coupled or since couplings cancel, and a lone layer or chain of such spins never quite orders. So the Monte Carlo's figure is only an estimate: the temperature at which the order spreads across the finite sample that was simulated, or across one of its layers. Whether and where the real crystal orders would depend on its anisotropy and on quantum fluctuations, which are left out.", "The magnons are from linear spin-wave theory without anisotropy. The long waves' speed in the slowest direction couldn't be settled.", "The remaining notes are on the crystal's structure and ground state.", "Its volume ends 6% smaller than in the measured structure from which it began. The calculation leaves out thermal and zero-point expansion."]}, "run_times": {"this_property": ["r²SCAN+rVV10 single point, 10 runs (spin-polarised): from 11 s (40 atoms, 24 k-points) to 29 s (80 atoms, 12 k-points) on 16 vCPUs, summing to 3.3 min.", "UppASD, classical Heisenberg Monte Carlo temperature scan with the model's ground state and spin waves (2 spins and 3 couplings per cell, supercells of some thousands of spins): 34 s on 16 vCPUs (AMD EPYC).", "Together these used 62 vCPU-minutes."]}}